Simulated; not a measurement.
{"formula": "Ca2Ti3O8", "space_group": "C2/m", "property": "point defect", "of": {"defect": "Ti on Ca's site"}, "method": {"name": "r²SCAN supercell at one k-point, searched from several starting structures in PBEsol, relaxed in VASP, given its energies by single points in our DFT code, corrected for its size, and set against HSE06's band edges", "program": "VASP 6.6.1 for the supercells' structures, with our DFT code for their energies, our DFT code for the band edges and the permittivity, and pydefect 0.10.1 for the correction", "known_error": "This sort of defect wasn't checked systematically, but donors' levels deeper than 0.1 eV were 0.4 eV from measured ones on average, and anion vacancies' 0.6 eV; formation energies were 0.5 eV off for Schottky and Frenkel pairs, nearly all in halides, and a like calculation of neutral oxygen vacancies was 0.8 eV off. All those tests but the oxygen vacancies' had VASP's energies for the supercells, and not our DFT code's. The cells weren't relaxed again in our DFT code, which would usually change the energies only slightly. A capture's relaxation and emission peak are more sensitive to that."}, "notes": ["Charges from +3 to 0 were calculated, in a supercell of 78 atoms whose images lie 10.1 Å apart. There, at one mean-value k-point, away from Γ, VASP relaxed twelve defect structures with PBEsol, and then, with r²SCAN, the best at each charge that the defect held. A relaxation stops, often at its first step in the second functional, once it is predicted to gain under 4 meV more in the first or 8 meV in the second, and that gain is counted. One that runs out of steps may have up to 50 meV left. The size correction (after Kumagai and Oba) uses a static permittivity of 11 to 65 by axis.", "Where Ti has a partly filled d or f shell, its levels are less sure, since r²SCAN misplaces such a shell.", "The remaining notes are on the crystal's structure and ground state.", "In a wide-gap oxide of Ti, V, Nb, Ta, Mo or W, the gap in r²SCAN is typically 0 to 15% below the measured edge of absorption, by our tests."], "caution": "Some of these results are doubtful; see the notes after them.", "values": {"host_band_gap_eV": 4.42, "stable_charges": [3, 2, 1, 0], "further_charges_may_be_stable": true, "transition_levels": [{"charges": "+3/+2", "above_valence_band_eV": 0.89, "below_conduction_band_eV": 3.53}, {"charges": "+2/+1", "above_valence_band_eV": 3.65, "below_conduction_band_eV": 0.77, "kind": "electron localised at the defect"}, {"charges": "+1/0", "above_valence_band_eV": null, "below_conduction_band_eV": null}], "formation_energy_with_fermi_level_at_valence_band_top_eV": {"+3": -7.72, "+2": -6.84, "+1": -3.19, "0": null}, "formation_energy_with_fermi_level_in_mid_gap_eV": -2.42, "growth_for_these_energies": {"favours_the_defect": "most", "chemical_potentials_from_elements_at_0_K_eV": {"Ti": -1.58, "Ca": -2.98}, "in_equilibrium_with": ["the phases into which the crystal would decompose, in its place", "solid CaTi₂O₅ (structure by analogy)", "solid CaTiO₃ from the Materials Project", "solid Ti₄O₇ from the Materials Project"]}, "opposite_growth": {"chemical_potentials_from_elements_at_0_K_eV": {"Ti": -7.83, "Ca": -6.1}, "in_equilibrium_with": ["the phases into which the crystal would decompose, in its place", "O₂ gas at 1000 K and 1 bar", "solid CaTi₂O₅ (structure by analogy)", "solid CaTiO₃ from the Materials Project"], "adds_to_formation_energy_eV": 3.13}, "unpaired_electrons": {"+3": 1, "+2": 0, "+1": 1}, "capture_of_a_carrier": {"charge_before": 3, "captures": "electron", "zero_phonon_line_eV": 3.53, "relaxation_energy_eV": 1.54, "mean_phonon_energy_meV": 68, "huang_rhys_factor": 22.6, "classical_barrier_to_nonradiative_capture_eV": 0.65, "emission_peak_if_radiative_eV": 2.0, "emission_width_at_300_K_eV": 0.82}}, "structure": {"cell": {"a": 11.134, "b": 6.07, "c": 5.05, "beta": 110.51}, "sites": [["Ca", "4i", 0.2747, 0, 0.8382], ["Ti", "2a", 0, 0, 0], ["Ti", "4h", 0, 0.2662, 0.5], ["O", "4i", 0.0994, 0, 0.4054], ["O", "4i", 0.3965, 0, 0.548], ["O", "8j", 0.1037, 0.2201, 0.8933]], "relaxed_in": "r²SCAN", "starting_structure": "a calculated one from the Materials Project"}, "ground_state": {"method": "r²SCAN", "program": "our DFT code", "energy_above_hull_meV_per_atom": 9, "magnetic_order": "none"}, "notes_on_the_results": {"notes": ["Aligned by the mean electrostatic potential, HSE06's valence-band top lies 0.67 eV below r²SCAN's, and its conduction-band bottom 0.53 eV above r²SCAN's, whose gap is 3.22 eV with the supercell's settings. Unless it is said below, a deep level stays put while those edges move, so its depth changes by that edge's shift.", "The formation energies and levels are from single points in our DFT code with r²SCAN, at the same k-point, on the structures that VASP relaxed: the perfect cell's and the defect's at charges of +3 and +2, and also as the trapped electron distorts it. The elements' energies are our DFT code's too, as the chemical potentials are. The structures, the spins, the orbitals that decide which states count, the band masses and the relaxation that follows a capture are VASP's. So are r²SCAN's own gap and band edges above, and the energy by which the perfect crystal traps a carrier, which therefore compares only roughly with the energies here.", "At the level (+2/+1) the electron is localised on a pair of Ti that were 2.93 Å apart. Its energy is taken from the orbital that it fills, in the distorted cell with that orbital empty, since r²SCAN would spread it out, and moves with the conduction-band bottom from r²SCAN to HSE06. The level (+1/0) isn't given: a further electron may well be held like the one before it, but this method can't show how deeply. It isn't known whether the defect can turn negative.", "At a charge of +2, it has 6 O at 1.87 to 2.41 Å, where Ca had 6 O at 2.30 to 2.42 Å. At a charge of +3, with one unpaired electron and 84% of the atoms' spin on two O, it has 5 O at 1.85 to 2.20 Å, where Ca had 6 O at 2.30 to 2.42 Å (of which 1 O is now 2.64 Å away), and lies 0.3 Å off the site. At a charge of +1 the defect has the localised electron. It is shared by two Ti, which close from 2.93 to 2.74 Å and hold 44% and 39% of its orbital.", "These energies put the crystal 9 meV per atom above its competing phases of other formulas, which is within the functional's error, so it is taken as level with them, which narrows the chemical potentials' range or fixes them.", "At a charge of +3 the defect can capture an electron from the conduction-band bottom, which frees 3.53 eV. The atoms then move, by 2.6 amu^½ Å in mass-weighted distance, and give 1.54 eV to phonons, so the emission peaks at 2.00 eV. Of that relaxation, 0.39 eV is the correction for the cell's size, mostly for the ions' polarisation beyond it. The motion and its forces are only those within the cell. By the forces that set off that motion, the phonons' mean energy is 68 meV, and so the Huang–Rhys factor is 23. That makes the band 0.76 eV wide at half its height in the cold, and 0.82 eV at 300 K. The two states' parabolas cross 0.65 eV up, which is the classical barrier to capture without light. Any error in HSE06's gap passes into these energies. Stiff modes rule the phonons' mean energy, so the Huang–Rhys factor is a lower bound. This isn't the light of a transition within Ti's own d or f shells, which wasn't calculated. The electron is taken from its band's edge, though by this method it first traps itself in this crystal, by 0.53 eV, which would lower the zero-phonon line by as much. In our tests in GaN, this method's emission peaks were 0.15 to 0.9 eV too low.", "By this method an electron also traps itself in the perfect crystal, by 0.53 eV, so no more than the rest of its depth binds it to the defect.", "These numbers aren't settled, and are only for information. With the Fermi level at the valence-band top, the formation energy came out at 1.20 eV or less at a charge of 0. A bound isn't a run's energy, but that of the next charge with a weakly bound carrier added.", "O₂ is taken as no richer than at 1000 K and 1 bar, and all else is at 0 K. With the Fermi level less than 3.42 eV above the valence-band top its energy is below zero, so it would form until it had pushed the Fermi level back.", "By this method, the last hole at a charge of +3 is bound hardly more deeply, if at all, than one that traps itself in the perfect crystal, which gains 0.71 eV with its self-interaction avoided. So it may belong or pass to the host, and that charge may not be stable. Each charge's spin was chosen at a k-point that splits degenerate levels, and in PBEsol unless another came close there, so a higher one may be the true one. Only the nearest neighbours are listed, so longer bonds may be left out. In such a compound of Ti, HSE06's gap may be too wide as well as too narrow, and the levels' depths err with it. The edges' error also passes into the formation energies of charged states, and of those with a shallow or localised carrier."]}, "run_times": {"this_property": ["Our DFT code, r²SCAN single point, 5 runs: from 7 s (13 atoms, 60 k-points) to 54 s (78 atoms, 1 k-point) on 4 vCPUs (Intel Xeon), summing to 2.6 min.", "Our DFT code, HSE06 single point with band energies (13 atoms, 32 k-points, bands at 7 k-points): 51 s on 16 vCPUs (AMD EPYC).", "Our DFT code, r²SCAN single point with band energies, 2 runs (13 atoms, 135 k-points): 11 s (bands at 4 k-points) and 24 s (bands at 16 k-points) on 4 vCPUs.", "Our DFT code, r²SCAN DFPT Γ-point phonons, permittivity and Born charges with their ground state (13 atoms, 60 k-points, further k-points of its own for the field's response): 38 s on 4 vCPUs (AMD EPYC 9R45).", "pydefect, finite-size charge corrections, 20 runs: 2 to 8 s each on 4 vCPUs (AMD EPYC), summing to 70 s.", "Its runs, timed or not, include those on the perfect crystal, and any on an element, but not those behind its hull of competing phases."]}}